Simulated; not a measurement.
{"formula": "Hf6MnRh5", "space_group": "Immm", "property": "magnetic ground state among collinear orders", "method": {"name": "r²SCAN", "program": "dft", "known_error": "On metals of V to Ni other than oxides and halides in our tests, it told rightly whether a magnet has a net moment or is an antiferromagnet in 82 of 96, made strong magnets' net moments 14% too large on average, and gave moments to 13 of 22 that have no magnetic order. Its competing phases and elements may have used any of our builds. Put on one zero, their energies agreed within 0.13 meV per atom in nine of ten, but about one magnetic run in fifty ended in another state."}, "notes": ["The values leave out spin–orbit coupling."], "structure": {"cell": {"a": 4.583, "b": 6.426, "c": 13.818}, "sites": [["Hf", "4g", 0, 0.2467, 0], ["Hf", "8l", 0, 0.2514, 0.3364], ["Mn", "2b", 0, 0.5, 0.5], ["Rh", "2c", 0.5, 0.5, 0], ["Rh", "4i", 0, 0, 0.1621], ["Rh", "4j", 0.5, 0, 0.3258]], "relaxed_in": "r²SCAN", "starting_structure": "a calculated one from the Alexandria database"}, "values": {"magnetic_order": "none", "kind_of_order_is_decided_in_this_method": true, "net_moment_μB_per_formula_unit": 0.0}, "ground_state": {"method": "r²SCAN", "program": "dft", "energy_above_hull_meV_per_atom": 58}, "notes_on_the_results": {"notes": ["No lower state came from starting with parallel or opposed spins."]}}